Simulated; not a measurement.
{"formula": "SrHfO3", "space_group": "Pnma", "property": "relaxed structure and ground state", "method": {"name": "PBE", "program": "VASP 6.6.1", "in_general": "The crystal is relaxed with density functional theory in VASP, a plane-wave PAW code, using PBE, a GGA functional, with spin. DFT starts from a learned potential's guess (PET-MAD or PET-OMat) where that lies near the starting structure, and from the starting structure too where the guess goes far. A few collinear magnetic orders are tried wherever a moment survives, and the relaxation keeps the starting symmetry unless such an order lowers it. All this is at 0 K, for perfectly ordered crystals, without zero-point energy, spin–orbit coupling, a Hubbard U or long-range dispersion forces. VASP gives the energies, forces and stresses, and our own optimiser moves the atoms and the cell, with the stress corrected for the finite cutoff."}, "structure": {"cell": {"a": 5.846, "b": 8.225, "c": 5.806}, "sites": [["Sr", "4c", 0.0275, 0.25, 0.494], ["Hf", "4a", 0, 0, 0], ["O", "4c", 0.4835, 0.25, 0.5711], ["O", "8d", 0.2168, 0.5373, 0.7167]], "relaxed_in": "PBE", "starting_structure": "a calculated one from the Materials Project", "before_relaxation": {"space_group": "Pnma", "cell": {"a": 5.777, "b": 8.141, "c": 5.761}, "sites": [["Sr", "4c", 0.0244, 0.25, 0.4948], ["Hf", "4a", 0, 0, 0], ["O", "4c", 0.4866, 0.25, 0.5663], ["O", "8d", 0.2193, 0.5348, 0.7193]]}}, "values": {"volume_Å3_per_atom": 13.96, "density_g_per_cm3": 7.47, "formation_energy_eV_per_atom": -3.342, "band_gap_eV": 4.2, "least_direct_gap_eV": 4.22, "magnetic_order": "none"}, "notes_on_the_results": {"notes": ["Relaxed SrHfO₃: space group Pnma, 20 atoms in the primitive cell, 13.96 Å³ per atom, 7.47 g/cm³", "Neighbours: Sr has 10 O at 2.54 to 3.29 Å [2 more O at 3.42 Å]. Hf has 6 O at 2.10 Å [HfO₆ octahedron]. O1 has 2 Hf at 2.10 Å (157° apart) and 4 Sr (2 at 2.54 to 2.70 and 2 at 3.21 to 3.29 Å). O2 has 2 Hf at 2.10 Å (157° apart) and 3 Sr (1 at 2.57, 1 at 2.81 and 1 at 2.91 Å). The shortest Sr–Hf distance is 3.44 Å.", "Formation energy: −3.342 eV per atom, from fcc Sr (space group Fm-3m), hcp Hf (space group P6_3/mmc) and O₂ molecules.", "Magnetism: no moments survive from a start with parallel spins.", "Band gap (PBE): 4.20 eV, indirect, from a point near k = (0.43, 0.09, 0.5) to Γ. The least direct gap is 4.22 eV, at Γ. Here k is in the reciprocal axes of the conventional cell."]}, "run_times": {"this_calculation": ["VASP, PBE single point, 2 runs (20 atoms): 60 s (24 k-points, spin-polarised, light settings) and 80 s (72 k-points) on 32 vCPUs.", "The learned potential PET-OMat, finite-difference Hessian to precondition DFT's relaxation (20 atoms): 8 s on 4 vCPUs (Intel Xeon).", "VASP, PBE relaxation (20 atoms, 24 k-points, 2 steps): 97 s on 32 vCPUs (AMD EPYC).", "VASP, PBE single point with band energies (20 atoms, 36 k-points, bands at 105 k-points): 2.2 min on 32 vCPUs (Intel Xeon).", "Together these used 3.3 vCPU-hours."]}}